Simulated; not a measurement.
{"formula": "TlBiS2", "space_group": "R-3m", "property": "Seebeck coefficient against doping and temperature", "of": {"carriers": "holes"}, "method": {"name": "Boltzmann equation at a constant relaxation time, on r²SCAN's bands with spin–orbit coupling and without rVV10", "program": "The DFT code and BoltzTraP2 26.3.1", "known_error": "In our tests on six undoped semimetals at 300 K, it had the wrong sign in four, and missed the measured coefficients by 9 to 177 μV/K. In later tests with the DFT code on ScAs and WSi₂, whose bands overlap by over 1 eV, it had the right signs, and missed their small coefficients by up to 7 μV/K. In our tests on 18 doped crystals with gaps under 1 eV in r²SCAN, it missed 76 measured coefficients by 24 μV/K in the median, and nine in ten by under 100."}, "notes": ["BoltzTraP2 interpolated the bands from 150 k-points that symmetry leaves distinct, and misses further points near the edges by about 1 meV.", "The undoped values hang on the gap, and the coefficient above all on the assumption that electrons and holes have the same relaxation time.", "Each mass is that of one parabolic band with as many holes and the same conductivity or Seebeck coefficient. Those are of the holes alone, and count the undoped crystal's own among them.", "The values without an axis are for grains of all orientations side by side.", "While one sign of carrier conducts, the coefficient depends on how the relaxation time changes with energy, and not on its length. The second set of values has scattering in proportion to the density of states, which in doped crystals missed measurements by more, nearly always falling short, and sometimes had the wrong sign.", "Doping only moves the Fermi level in the static crystal's bands, which is crude at 10²¹ per cm³. Phonon drag and polarons are left out, and whether the crystal can be so doped or so heated isn't calculated.", "The remaining notes are on the crystal's structure and ground state.", "The ground state's two gaps alone don't show whether spin–orbit coupling has inverted the bands.", "Without spin–orbit coupling, the gap in r²SCAN+rVV10 of a compound of Pb, Bi or Po can be far wider than the real one, as it is in PbTe and Bi₂Te₃.", "With spin–orbit coupling a gap in r²SCAN+rVV10 is usually too narrow, unless the bands are inverted, so it needn't be nearer the real one than the gap without."], "caution": "Some of these results are doubtful; see the notes after them.", "values": {"net_doping_per_cm3": [1e+18, 1e+19, 1e+20, 1e+21], "seebeck_coefficient_microvolt_per_K": {"300 K": [219, 104, 81, null], "600 K": [57, 211, 155, 88], "900 K": [-16, 155, 221, 124]}, "seebeck_coefficient_with_scattering_by_density_of_states_microvolt_per_K": {"300 K": [125, 26, -2, null], "600 K": [3, 64, 6, 6], "900 K": [-29, 16, 26, 11]}, "seebeck_coefficient_by_axis_microvolt_per_K": {"a": {"300 K": [222, 108, 76, null], "600 K": [53, 212, 150, 85], "900 K": [-21, 148, 215, 120]}, "c": {"300 K": [212, 93, 92, null], "600 K": [70, 210, 168, 96], "900 K": [-2, 171, 236, 134]}}, "conductivity_over_relaxation_time_1e18_per_ohm_m_s": {"300 K": [0.18, 1.2, 8.2, null], "600 K": [0.38, 1.1, 7.9, 59], "900 K": [1.3, 1.4, 7.3, 55]}, "conductivity_over_relaxation_time_by_axis_1e18_per_ohm_m_s": {"a": {"300 K": [0.18, 1.3, 9.0, null], "600 K": [0.41, 1.2, 8.5, 60], "900 K": [1.4, 1.6, 7.7, 56]}, "c": {"300 K": [0.16, 1.1, 6.7, null], "600 K": [0.31, 0.9, 6.6, 56], "900 K": [1.0, 1.2, 6.4, 53]}}, "undoped_seebeck_coefficient_microvolt_per_K": {"300 K": -26, "600 K": -38, "900 K": -39}, "undoped_seebeck_coefficient_with_scattering_by_density_of_states_microvolt_per_K": {"300 K": -43, "600 K": -35, "900 K": -35}, "undoped_seebeck_coefficient_by_axis_microvolt_per_K": {"a": {"300 K": -37, "600 K": -43, "900 K": -44}, "c": {"300 K": 0, "600 K": -22, "900 K": -25}}, "undoped_conductivity_over_relaxation_time_1e18_per_ohm_m_s": {"300 K": 0.043, "600 K": 0.37, "900 K": 1.3}, "undoped_conductivity_over_relaxation_time_by_axis_1e18_per_ohm_m_s": {"a": {"300 K": 0.046, "600 K": 0.41, "900 K": 1.4}, "c": {"300 K": 0.038, "600 K": 0.3, "900 K": 1.0}}, "undoped_carriers_of_each_sign_per_cm3": {"300 K": 1e+17, "600 K": 1.4e+18, "900 K": 6.1e+18}, "fermi_level_below_the_valence_band_top_eV": {"300 K": [0.01, 0.11, 0.28, null], "600 K": [-0.04, 0.06, 0.24, 0.5], "900 K": [-0.06, 0.0, 0.19, 0.47]}, "conductivity_mass_in_electron_masses": {"300 K": [0.16, 0.23, 0.34, null], "600 K": [0.24, 0.27, 0.36, 0.48], "900 K": [0.32, 0.33, 0.39, 0.51]}, "seebeck_mass_in_electron_masses": {"300 K": [0.12, 0.17, 0.61, null], "600 K": [0.23, 0.28, 0.69, 1.6], "900 K": [0.5, 0.53, 0.85, 1.6]}, "highest_power_factor_over_relaxation_time_1e10_W_per_m_K2_s": {"300 K": 12, "600 K": 46, "900 K": 85}, "doping_at_that_power_factor_per_cm3": {"300 K": 9e+20, "600 K": 1e+21, "900 K": 1e+21}, "seebeck_coefficient_at_that_power_factor_microvolt_per_K": {"300 K": 46, "600 K": 88, "900 K": 124}, "with_a_coefficient_of_at_least_100_microvolt_per_K": {"highest_power_factor_over_relaxation_time_1e10_W_per_m_K2_s": {"300 K": 1.3, "600 K": 42}, "doping_at_that_power_factor_per_cm3": {"300 K": 1e+19, "600 K": 7e+20}, "seebeck_coefficient_at_that_power_factor_microvolt_per_K": {"300 K": 101, "600 K": 101}}, "gap_of_these_bands_eV": 0.11}, "structure": {"cell": {"a": 4.095, "c": 22.098}, "sites": [["Tl", "3a", 0, 0, 0], ["Bi", "3b", 0, 0, 0.5], ["S", "6c", 0, 0, 0.2376]], "relaxed_in": "r²SCAN+rVV10", "starting_structure": "a measured one from the Crystallography Open Database"}, "ground_state": {"method": "r²SCAN+rVV10", "program": "dft", "energy_above_hull_meV_per_atom": 0, "magnetic_order": "none"}, "notes_on_the_results": {"notes": ["The undoped crystal's own electrons and holes change the coefficient by 10 μV/K or more up to 10¹⁸ per cm³ at 300 K, up to 10¹⁹ at 600 K and up to 10¹⁹ at 900 K, and the second set's often at heavier doping and lower temperature too. Those values, of which some even have their sign reversed, hang on the gap, and on giving electrons and holes the same relaxation time. r²SCAN usually makes a gap too narrow. HSE06 gives these bands a gap of 0.27 eV.", "The bands have a gap of 0.11 eV, against a gap of 0.64 eV without spin–orbit coupling. A narrow gap or an overlap can change much with the method, and these results with it.", "Within 0.3 eV of their top, the valence bands have maxima at Γ (one valley) and at the zone-boundary point k = (0, 0.5, 1) (3 valleys, 0.24 eV lower). Here k is in the reciprocal axes of the conventional cell. Valleys with a barrier of under 15 meV between them count as one.", "A null Seebeck coefficient at one doping is where the Fermi level would lie over 0.5 eV beyond the gap, which wasn't calculated.", "The highest power factor is sought among the dopings of 10¹⁷ to 10²¹ per cm³ that give the coefficient the carriers' own sign, and leave the Fermi level within 0.5 eV of the gap. At 300, 600 and 900 K it is still rising at one of those limits. At 300 and 600 K its coefficient is under 100 μV/K in size, so the carriers' own conduction of heat would leave a poor thermoelectric."]}, "run_times": {"this_property": ["r²SCAN single point, 2 runs (4 atoms): 3 s (100 k-points) and 3 s (392 k-points) on 4 vCPUs (AMD EPYC).", "r²SCAN single point with band energies, 2 runs (4 atoms, 256 k-points): 3 s (bands at 14 k-points) and 5 s (bands at 150 k-points) on 4 vCPUs (AMD EPYC).", "r²SCAN+SOC single point with band energies, 3 runs (4 atoms, 196 k-points): from 7 s (bands at 3 k-points) to 23 s (bands at 48 k-points) on 4 vCPUs, summing to 40 s.", "r²SCAN+SOC single point with band energies (4 atoms, 196 k-points, bands at 81 k-points): 6 s on 16 vCPUs (AMD EPYC).", "BoltzTraP2, band interpolation and Boltzmann transport (4 atoms, 3 bands, 150 irreducible k-points): 10 s on 4 vCPUs (Intel Xeon).", "BoltzTraP2, band interpolation and search for valleys (4 atoms, 3 bands, 150 irreducible k-points): 9 s on 4 vCPUs (Intel Xeon).", "Together these used 6.5 vCPU-minutes."]}}